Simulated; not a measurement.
{"formula": "EuNpP2", "space_group": "R-3m", "property": "Mössbauer parameters", "of": {"nucleus": "237Np"}, "method": {"name": "r²SCAN", "program": "dft", "known_error": "In our tests its isomer shifts missed 6 measured ones by 6 mm/s on average, of a range of 92."}, "notes": ["The parameters are for atoms at rest. They are calculated with harder PAW data than usual. Velocities are for the γ ray of 59.54 keV. The coupling is eQVzz, for the ground level's tabulated quadrupole moment Q of +3886 mb (Stone, IAEA, INDC(NDS)-0833, 2021).", "The isomer shift is against NpAl₂, from the density at the nucleus by a straight line that is fitted to the measured shifts of 6 sites. So few sites, of which only one is in a metal, make the known error itself unsure. The one of Np(VI) was missed by 16 mm/s when it was left out of the fit. We haven't compared this nucleus's calculated couplings with measured ones.", "Spin–orbit coupling is left out, which can move the gradients at and beside Eu and Np. In our tests it moved some heavy elements' by next to nothing, and Bi's in Bi₂Se₃ by over half.", "The gradients are those of the magnetic state, whose order, uneven filling of the orbitals or slight distortion can give a site a gradient or an asymmetry that the structure's symmetry forbids.", "The remaining notes are on the crystal's structure and ground state.", "r²SCAN puts Eu's filled 4f levels too high, which narrows the gap of a compound of divalent Eu or closes it, and its volume can be 5% too small.", "A partly filled 5f shell has several states in r²SCAN, and a calculation can end in one that is up to 0.1 eV per atom above the lowest, with another gap and another ranking of the magnetic orders. In our tests, r²SCAN's volumes for metals with moments on uranium, plutonium or americium ran from 6% too small to 15% too large.", "The ground state's moments on neptunium are the spins alone, without the orbital moments that spin–orbit coupling brings. The real moments on neptunium, and their order, may be quite different, and in many such metals they vanish.", "DFT can miss strong correlation in the 5f bands of neptunium, so the real states at the Fermi level may be quite different.", "r²SCAN can give a metal moments that are too large, or that the real one lacks, and can choose the wrong order."], "values": {"sites": {"Np": {"isomer_shift_mm_per_s": 5, "quadrupole_coupling_mm_per_s": null}}}, "structure": {"cell": {"a": 4.094, "c": 20.455}, "sites": [["Eu", "3a", 0, 0, 0], ["Np", "3b", 0, 0, 0.5], ["P", "6c", 0, 0, 0.2442]], "relaxed_in": "r²SCAN", "starting_structure": "a guess, made by putting other elements into another crystal's structure, and relaxing or resizing it with learned potentials"}, "ground_state": {"method": "r²SCAN", "program": "dft", "energy_above_hull_meV_per_atom": 0, "magnetic_order": "ferromagnetic"}, "notes_on_the_results": {"notes": ["At Np the calculation gives a quadrupole coupling eQVzz of +10.98 mm/s, from Vzz = +5.61 along c and η = 0, with Vzz in 10²¹ V/m².", "No quadrupole coupling is given as a value, since the f shell may be partly filled, and this calculation can't be relied on for which of its orbitals are filled.", "No hyperfine field is given, since at Np it usually comes mostly from the 5f electrons' orbital moment, which needs spin–orbit coupling."]}, "run_times": {"this_property": ["r²SCAN single point with electric field gradients, 2 runs (4 atoms, spin-polarised, 800 eV cutoff): 2.7 min (4,000 k-points) and 10 min (10,976 k-points) on 16 vCPUs (Intel Xeon)."]}}